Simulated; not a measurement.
{"formula": "Y4Ta2In3C3", "space_group": "C2/c", "property": "Bader charges", "method": {"name": "r²SCAN, with Bader's analysis of the density", "program": "our DFT code", "known_error": "In our tests on over 100 crystals, our DFT code's and VASP's mean charges of an element differed by 0.01 e in the median, and by about 0.3 e at most, in perchlorates, where our DFT code's match a calculation with all the electrons."}, "notes": ["Sites are numbered by element in the order of the structure's list, and are given only where an element's atoms differ by 0.05 e or more.", "A Bader charge is not an oxidation state: in a salt it's usually smaller, and in an alloy it also counts how the atoms share the space.", "Our own script averages the atoms' charges, and gives any maximum of the density on a bond between two like atoms of a non-metal or metalloid to those atoms.", "Electrons between the atoms, as in an electride, count as an atom's unless the density has a maximum there.", "The values leave out spin–orbit coupling."], "values": {"mean_charges_e": {"Y": 1.65, "Ta": 1.3, "In": -0.96, "C": -2.1}, "charges_of_unlike_sites_e": {"C1": -2.14, "C2": -2.09}, "mean_basin_volumes_Å3": {"Y": 15.4, "Ta": 16.9, "In": 30.7, "C": 16.1}}, "structure": {"cell": {"a": 10.4, "b": 6.044, "c": 15.446, "beta": 103.74}, "sites": [["Y", "8f", 0.1162, 0.0716, 0.0936], ["Y", "8f", 0.2112, 0.0908, 0.4064], ["Ta", "8f", 0.0651, 0.4109, 0.9303], ["In", "4e", 0, 0.8625, 0.25], ["In", "8f", 0.1397, 0.4432, 0.2461], ["C", "4c", 0.25, 0.25, 0], ["C", "8f", 0.0726, 0.282, 0.4999]], "relaxed_in": "r²SCAN", "starting_structure": "a calculated one from the Open Quantum Materials Database"}, "ground_state": {"method": "r²SCAN", "program": "our DFT code", "energy_above_hull_meV_per_atom": 76, "magnetic_order": "none"}, "run_times": {"this_property": ["Our DFT code, r²SCAN single point with Bader charges (24 atoms, 192 k-points): 27 s on 16 vCPUs (Intel Xeon)."]}}